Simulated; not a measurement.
{"title": "Co-reactant's ligand exchange, on hydroxylated anatase TiO₂(001), with 4.7 terminal OH per nm²: first TiF₄ binds at O–H and loses F as HF; and in this step H₂O replaces the grafted group's F with OH, releasing HF", "sort": "co-reactant's ligand exchange", "process": "Steps of this sort occur in a co-reactant's half-cycle of atomic layer deposition. These molecules and this surface are one of many combinations that were calculated for comparison, and need not be a working process.", "equation": "O–TiF₃* + H₂O → O–TiF₂(OH)* + HF", "notation": "A star marks what is bound to the surface. The atoms before a grafted atom count the surface's hydrogens that its ligands have taken, and it may be bonded to more.", "surface": "hydroxylated anatase TiO₂(001), with 4.7 terminal OH per nm², carrying the product of O–H* + TiF₄ → O–TiF₃* + HF. Its Ti atom is bonded to one O and one OH of the face's own", "molecules": ["TiF₄, titanium tetrafluoride", "H₂O, water", "HF, hydrogen fluoride"], "series": [{"series": "on several surfaces: first TiF₄ binds at X–H and loses F as HF; and in this step H₂O replaces the grafted group's F with OH, releasing HF", "what_changes": "the surface", "here": "hydroxylated anatase TiO₂(001), with 4.7 terminal OH per nm²"}, {"series": "on hydroxylated anatase TiO₂(001), with 4.7 terminal OH per nm²: first TiL₄ binds at O–H and loses L as HL; and in this step H₂O replaces the grafted group's L with OH, releasing HL", "what_changes": "the ligand L", "here": "F"}], "method": {"slab": "The slab was cut from the bulk crystal, with 4 trilayers, of which the lowest 2 are held. Split water has opened every third row of its Ti–O–Ti bridges, at places that were sought with the learned potential PET-MAD and ranked in r²SCAN+rVV10. Its back has the same ending, which is held too. The cell has r²SCAN+rVV10's own lattice constants. The spacing of the opened rows is this cell's, and the slab leaves out the real clean face's reconstruction. One OH in six gives no hydrogen bond. For this record DFT relaxed all but the 63 held atoms of the slab's 129 (Ti₃₇H₁₁O₇₈F₃), in a periodic cell of 11.33 by 11.33 Å at 90° (1.28 nm²) that is 30 Å high.", "dft": "Plane-wave PAW DFT in our DFT code, with a cutoff of 570 eV (around which the plane waves fade out), a 2×2 mesh of k-points shifted from Γ by 0.5 and 0.5 of a step, Gaussian smearing of 0.01 eV and a dipole correction. Each gas is one molecule in a box, at the same cutoff. Structures were converged on r²SCAN+rVV10's own forces, to 0.03 eV/Å unless a doubt says otherwise, by our optimiser, in which a learned potential only chooses the next point. Each energy is then a single point with a search for lower electronic states, magnetic ones included. The values in HSE06-D3(BJ), rev-vdW-DF2, RPBE and ωB97M-V are such single points on r²SCAN+rVV10's structures, and not those methods' own minima or saddles. RPBE has no dispersion term, so can put a state that dispersion binds, as it does a large adsorbed molecule, far too high.", "search": "Paths were searched with the potential PET-MAD (PET-MAD-S 1.6, learned from r²SCAN without spin), with D3(BJ) added. From 12 choices of reacting atoms it relaxed 214 poses with the bonds half made, tried to climb from 34 of them to saddles, and drove the bonds from 20 other starts, and found 27 paths, repeats included. The choices were of these sorts: at the grafted Ti, with the molecule's hydrogen going straight to the F; at the grafted Ti, with the molecule's proton passed on by an OH bonded to one Ti; at the grafted Ti, with the molecule's proton passed on by an OH bonded to two Ti. A second learned potential made 185 further searches for saddles and relaxed 200 poses of the adsorbed gas. 8 of the lowest paths were then tried in DFT. The record gives one that runs downhill from the gas if there is one, and otherwise the lowest, preferring those without side reactions. Each saddle has a negative curvature in DFT, and was followed down on both sides. A lower path, or another reaction altogether, may exist. Any barrier between the gas and the path's start wasn't searched for in DFT.", "zero_point_terms": "They are harmonic, from the vibrations of 10 atoms at and around the reacting bonds, with all the others held. Each is for r²SCAN+rVV10's own states, and needn't suit a method whose value is between others.", "warnings": "The optimiser's points go through the program's interface for dynamics, which can warn of a trajectory's energy whenever the search jumps to an unrelated structure. A real change of electronic state at a given structure shows against its single point, and is then listed as a doubt."}, "known_errors": ["This sort of step missed our check against measurements. Against 4 measured apparent activation energies, of silanes with silica's OH and of water with Al–CH₃, with zero-point terms added, r²SCAN+rVV10 was off by 0.27 eV on average (31% of their mean size), and too low in 2. On the same structures the error was 0.26 eV (30%) in HSE06-D3(BJ), 0.28 eV (33%) in rev-vdW-DF2, 0.48 eV (56%) in RPBE. Of 5 differences over 0.3 eV between those cases, r²SCAN+rVV10 had the right sign in 3, and was off by 0.45 eV (55%) on average. One reference was measured in supercritical CO₂, and one is our slope through two measured rates. No barrier of a metal precursor, or on a nitride, was checked. As a rough test of energies, one molecule's ligand exchanges in r²SCAN+rVV10 released this share of a whole cycle's measured heat, which includes the film's condensation: 72% for Al₂O₃.", "In 97 random steps of this kind, searched with one potential, a second search with twice the tries found a path more than 0.1 eV lower, or one with no barrier, in 16, where barriers averaged 0.9 eV. Three slower ones hadn't ended, and neither search can find a mechanism that wasn't among its routes.", "On our structures, mostly of non-metals, VASP's single points repeated 133 of r²SCAN+rVV10's barriers to 0.008 eV on average (1% of their mean size), and 159 reaction energies to 0.012 eV (1%). A finer k-mesh moved such values by under 0.01 eV on average (under 1%), and by 0.17 eV at most.", "Energies are electronic ones, extrapolated to no smearing, with no zero-point, thermal or entropy terms and no spin–orbit coupling. They hold for this slab and coverage, and the slab's size wasn't varied for this case."], "reacting_bonds": {"site_and_mechanism": "at the grafted Ti, with the molecule's hydrogen going straight to the F", "bonds_to_form": ["H131–F129", "Ti126–O130"], "bonds_to_break": ["O130–H131"], "bonds_free_to_break_or_stay": ["Ti126–F129"]}, "outcome": "One saddle was found on the path. The path's largest rise is from the adsorbed complex to the products apart.", "values": [{"quantity": "barrier", "definition": "The energy of the saddle less that of the adsorbed complex. The path itself starts 0.13 eV above the latter, and no barrier between those two was calculated.", "eV": {"r²SCAN+rVV10": 0.81, "HSE06-D3(BJ)": 0.81, "rev-vdW-DF2": 0.74, "RPBE": 0.75, "ωB97M-V": 0.88}, "agreement": "The slab's 4 methods with dispersion span 0.14 eV, or 17% of r²SCAN+rVV10's value.", "zero_point_term_to_add_eV": {"r²SCAN+rVV10": -0.06}}, {"quantity": "saddle's energy from the gas", "definition": "The energy of the saddle less that of the reactants apart. It's negative where the saddle lies below the gas's level.", "eV": {"r²SCAN+rVV10": 0.05, "HSE06-D3(BJ)": 0.18, "rev-vdW-DF2": 0.16, "RPBE": 0.6, "ωB97M-V": 0.17}, "agreement": "The slab's 4 methods with dispersion agree on the sign, and span 0.13 eV. RPBE, without dispersion, has the same sign as r²SCAN+rVV10.", "zero_point_term_to_add_eV": {"r²SCAN+rVV10": 0.05}}, {"quantity": "reverse barrier", "definition": "The energy of the saddle less that of the path's end.", "eV": {"r²SCAN+rVV10": 0.03, "HSE06-D3(BJ)": 0.13, "rev-vdW-DF2": 0.09, "RPBE": 0.27, "ωB97M-V": 0.09}, "agreement": "The slab's 4 methods with dispersion span 0.10 eV.", "zero_point_term_to_add_eV": {"r²SCAN+rVV10": -0.01}}, {"quantity": "largest rise", "definition": "Each method's own largest rise from one state to a later one, between the reactants and the products, among the states that it calculated. In r²SCAN+rVV10 it's from the adsorbed complex to the products apart.", "eV": {"r²SCAN+rVV10": 1.23, "HSE06-D3(BJ)": 1.05, "rev-vdW-DF2": 1.02, "RPBE": 0.75, "ωB97M-V": 1.17}, "agreement": "The slab's 4 methods with dispersion span 0.21 eV, or 17% of r²SCAN+rVV10's value.", "zero_point_term_to_add_eV": {"r²SCAN+rVV10": -0.12}}, {"quantity": "adsorption energy", "definition": "The energy of the adsorbed complex less that of the reactants apart. It's negative where the gas binds, before it reacts. Only places near the reacting sites were searched.", "eV": {"r²SCAN+rVV10": -0.76, "HSE06-D3(BJ)": -0.62, "rev-vdW-DF2": -0.58, "RPBE": -0.15, "ωB97M-V": -0.71}, "agreement": "The slab's 4 methods with dispersion agree on the sign, and span 0.18 eV, or 24% of r²SCAN+rVV10's value. RPBE, without dispersion, has the same sign as r²SCAN+rVV10.", "zero_point_term_to_add_eV": {"r²SCAN+rVV10": 0.11}}, {"quantity": "reaction energy", "definition": "The energy of the products apart less that of the reactants apart. It's negative where the step releases energy. The surface after was relaxed from this path's end, and may not be in its lowest form.", "eV": {"r²SCAN+rVV10": 0.46, "HSE06-D3(BJ)": 0.43, "rev-vdW-DF2": 0.44, "RPBE": 0.51, "ωB97M-V": 0.47}, "agreement": "The slab's 4 methods with dispersion agree on the sign, and span 0.04 eV, or 9% of r²SCAN+rVV10's value. RPBE, without dispersion, has the same sign as r²SCAN+rVV10.", "zero_point_term_to_add_eV": {"r²SCAN+rVV10": -0.01}}, {"quantity": "reaction energy to the lowest product found", "definition": "The same equation's energy, to the lowest product of a separate search over sites and conformers, which a learned potential proposed and DFT relaxed. No path to that product was calculated. This case's series take this value. Its route or site, before it relaxed: at the grafted Ti, with the molecule's hydrogen going straight to the F. In it Ti126 is bonded to F128, O119, F127, O130 and O118; O130 is bonded to H132, Ti126 and Ti104. It's the lower of the two in r²SCAN+rVV10, but in RPBE the product of the plain reaction energy lies lower.", "eV": {"r²SCAN+rVV10": 0.12, "HSE06-D3(BJ)": 0.16, "rev-vdW-DF2": 0.2, "RPBE": 0.67, "ωB97M-V": 0.19}, "agreement": "The slab's 4 methods with dispersion agree on the sign, and span 0.08 eV, or 67% of r²SCAN+rVV10's value. RPBE, without dispersion, has the same sign as r²SCAN+rVV10."}, {"quantity": "reaction energy before anything leaves", "definition": "The energy of the path's end less that of the reactants apart.", "eV": {"r²SCAN+rVV10": 0.01, "HSE06-D3(BJ)": 0.05, "rev-vdW-DF2": 0.07, "RPBE": 0.33, "ωB97M-V": 0.08}, "agreement": "The slab's 4 methods with dispersion agree on the sign, and span 0.07 eV.", "zero_point_term_to_add_eV": {"r²SCAN+rVV10": 0.06}}, {"quantity": "desorption energy of what leaves", "definition": "The energy of the products apart less that of the path's end. It includes the surface's relaxation afterwards, and no barrier to it was searched for.", "eV": {"r²SCAN+rVV10": 0.45, "HSE06-D3(BJ)": 0.37, "rev-vdW-DF2": 0.37, "RPBE": 0.18, "ωB97M-V": 0.39}, "agreement": "The slab's 4 methods with dispersion agree on the sign, and span 0.08 eV, or 18% of r²SCAN+rVV10's value. RPBE, without dispersion, has the same sign as r²SCAN+rVV10.", "zero_point_term_to_add_eV": {"r²SCAN+rVV10": -0.07}}], "rate_constants": {"about": "log₁₀ of rates in s⁻¹ over one saddle at one site, by harmonic transition-state theory. Each takes its method's energies, and r²SCAN+rVV10's quantum vibrations of the atoms that the zero-point terms cover, with those under 50 cm⁻¹ raised to that. The spread is that of the methods with dispersion. It isn't the whole error, since tunnelling, other paths, anharmonic motion and the other atoms' entropy are left out. None is given where a barrier is too low for the theory, or from a molecule that the method binds by under 3kT. They haven't been checked against measurements, and aren't rates of growth or etching.", "tables": [{"of": "From the gas over the saddle. It's for a free site and an ideal gas at 1 Torr, and holds while adsorbed molecules mostly desorb again. None is given where they would mostly fill the site. The products lie above this saddle, so the whole step can be far slower.", "rates": [{"celsius": 100, "log10_per_second": {"r²SCAN+rVV10": 0.6, "HSE06-D3(BJ)": -1.2, "rev-vdW-DF2": -0.9, "RPBE": -6.9, "ωB97M-V": -1.0}, "spread_in_decades": 1.8}, {"celsius": 200, "log10_per_second": {"r²SCAN+rVV10": 0.8, "HSE06-D3(BJ)": -0.7, "rev-vdW-DF2": -0.4, "RPBE": -5.1, "ωB97M-V": -0.5}, "spread_in_decades": 1.5}, {"celsius": 300, "log10_per_second": {"r²SCAN+rVV10": 0.9, "HSE06-D3(BJ)": -0.3, "rev-vdW-DF2": -0.1, "RPBE": -4.0, "ωB97M-V": -0.2}, "spread_in_decades": 1.2}, {"celsius": 400, "log10_per_second": {"r²SCAN+rVV10": 1.0, "HSE06-D3(BJ)": 0.0, "rev-vdW-DF2": 0.2, "RPBE": -3.2, "ωB97M-V": 0.1}, "spread_in_decades": 1.0}]}, {"of": "From the adsorbed complex over the saddle. The molecule can desorb instead, so this doesn't rank gases by how readily they react. The products lie above this saddle, so the whole step can be far slower.", "rates": [{"celsius": 100, "log10_per_second": {"r²SCAN+rVV10": 2.2, "HSE06-D3(BJ)": 2.2, "rev-vdW-DF2": 3.1, "RPBE": null, "ωB97M-V": 1.3}, "spread_in_decades": 1.8}, {"celsius": 200, "log10_per_second": {"r²SCAN+rVV10": 4.2, "HSE06-D3(BJ)": 4.3, "rev-vdW-DF2": 5.0, "RPBE": null, "ωB97M-V": 3.5}, "spread_in_decades": 1.5}, {"celsius": 300, "log10_per_second": {"r²SCAN+rVV10": 5.6, "HSE06-D3(BJ)": 5.6, "rev-vdW-DF2": 6.2, "RPBE": null, "ωB97M-V": 5.0}, "spread_in_decades": 1.2}, {"celsius": 400, "log10_per_second": {"r²SCAN+rVV10": 6.5, "HSE06-D3(BJ)": 6.6, "rev-vdW-DF2": 7.1, "RPBE": null, "ωB97M-V": 6.0}, "spread_in_decades": 1.1}]}, {"of": "Backwards from the path's end over the saddle. The molecule can desorb instead, so this doesn't rank gases by how readily they react.", "rates": [{"celsius": 100, "log10_per_second": {"r²SCAN+rVV10": null, "HSE06-D3(BJ)": 10.3, "rev-vdW-DF2": 10.8, "RPBE": 8.3, "ωB97M-V": 10.8}}, {"celsius": 200, "log10_per_second": {"r²SCAN+rVV10": null, "HSE06-D3(BJ)": 10.6, "rev-vdW-DF2": 11.0, "RPBE": null, "ωB97M-V": 11.0}}, {"celsius": 300, "log10_per_second": {"r²SCAN+rVV10": null, "HSE06-D3(BJ)": 10.8, "rev-vdW-DF2": 11.1, "RPBE": null, "ωB97M-V": 11.1}}, {"celsius": 400, "log10_per_second": {"r²SCAN+rVV10": null, "HSE06-D3(BJ)": 10.9, "rev-vdW-DF2": 11.2, "RPBE": null, "ωB97M-V": 11.2}}]}]}, "states": {"about": "All of these are r²SCAN+rVV10's, unless a key names another method. An atom's number is its place in the cell, and a bonded neighbour is any atom within about 1.3 times the sum of the covalent radii, which at a saddle can be a mere contact. Energies count from the surface before the step, with any arriving gas far away. An imaginary wavenumber is from DFT's curvature along a direction that the optimiser's model gave, so its size is a lower limit. Stiff vibrations are the harmonic ones above 1300 cm⁻¹, of the atoms around the reacting bonds alone. A slab's gap and edges are those of the whole thin slab at its k-points, surface states and underside included, so they aren't the material's own. Those points omit Γ, so they can overstate even the slab's gap, and serve only to compare states. Where a molecule has no bound empty level, its LUMO is a state of its box. The dipole is the whole cell's, and is positive where its positive end is on top.", "in_order": [{"state": "the surface before the step", "is": "a minimum", "lengths_Å": {"Ti126–F129": 1.82}, "stiff_vibrations_per_cm": [3304], "bonded_neighbours_Å": {"Ti126": "F127 1.76, F128 1.76, F129 1.82, O119 1.81, O118 2.17", "F129": "Ti126 1.82"}, "bader_charges_e": {"Ti126": 2.42, "F129": -0.69}, "gap_eV": {"r²SCAN+rVV10": 3.1, "HSE06-D3(BJ)": 4.25}, "band_edges_from_the_vacuum_eV": {"r²SCAN+rVV10": {"highest_filled": -8.7, "lowest_empty": -5.6}, "HSE06-D3(BJ)": {"highest_filled": -9.52, "lowest_empty": -5.27}}, "dipole_e_Å": -0.49}, {"state": "the arriving gas", "is": "a molecule of H₂O", "lengths_Å": {"O130–H131": 0.96}, "stiff_vibrations_per_cm": [1642, 3810, 3912], "bonded_neighbours_Å": {"O130": "H131 0.96, H132 0.96", "H131": "O130 0.96"}, "bader_charges_e": {"O130": -1.14, "H131": 0.57}, "homo_lumo_gap_eV": {"r²SCAN+rVV10": 7.22, "HSE06-D3(BJ)": 7.97}}, {"state": "the adsorbed complex", "is": "a minimum off the path, the lowest that was found with the gas whole, which may lie at another site", "energy_eV": -0.76, "lengths_Å": {"O130–H131": 0.96, "O130–Ti126": 2.22, "H131–Ti126": 2.72}, "stiff_vibrations_per_cm": [1611, 3333, 3769, 3871], "bonded_neighbours_Å": {"Ti126": "F127 1.76, F128 1.85, F129 1.86, O119 1.80, O118 2.15, O130 2.22", "O130": "H132 0.96, H131 0.96, Ti126 2.22", "H131": "O130 0.96"}, "bader_charges_e": {"Ti126": 2.45, "O130": -1.16, "H131": 0.62, "sum over the atoms from the gas": 0.07}, "gap_eV": {"r²SCAN+rVV10": 3.1, "HSE06-D3(BJ)": 4.25}, "dipole_e_Å": -0.08}, {"state": "the path's start", "is": "a minimum", "energy_eV": -0.63, "lengths_Å": {"H131–F129": 2.57, "Ti126–O130": 2.27, "O130–H131": 0.96, "Ti126–F129": 2.04}, "other_bonds_since_the_reactants": "Ti104–F129 formed"}, {"state": "the saddle", "is": "a saddle", "energy_eV": 0.05, "lengths_Å": {"H131–F129": 1.04, "Ti126–O130": 1.91, "O130–H131": 1.31, "Ti126–F129": 3.58}, "angles_deg": {"O130–H131–F129": 170, "Ti126–F129–H131": 33, "H131–O130–Ti126": 118, "F129–Ti126–O130": 36}, "imaginary_wavenumber_per_cm": 62, "stiff_vibrations_per_cm": [1338, 2044, 3271, 3837], "bonded_neighbours_Å": {"Ti126": "F128 1.76, F127 1.77, O119 1.80, O130 1.91, O118 2.15", "F129": "H131 1.04", "O130": "H132 0.96, Ti126 1.91", "H131": "F129 1.04"}, "bader_charges_e": {"Ti126": 2.4, "F129": -0.78, "O130": -1.21, "H131": 0.72}, "gap_eV": {"r²SCAN+rVV10": 3.11, "HSE06-D3(BJ)": 4.26}, "dipole_e_Å": -0.08}, {"state": "the path's end", "is": "a minimum", "energy_eV": 0.01, "lengths_Å": {"H131–F129": 1.0, "Ti126–O130": 1.89, "O130–H131": 1.41, "Ti126–F129": 3.92}, "stiff_vibrations_per_cm": [2616, 3425, 3815], "bonded_neighbours_Å": {"Ti126": "F128 1.77, F127 1.77, O119 1.80, O130 1.89, O118 2.17", "F129": "H131 1.00", "O130": "H132 0.96, Ti126 1.89", "H131": "F129 1.00"}, "bader_charges_e": {"Ti126": 2.4, "F129": -0.78, "O130": -1.19, "H131": 0.73}, "gap_eV": {"r²SCAN+rVV10": 3.1, "HSE06-D3(BJ)": 4.25}, "dipole_e_Å": -0.17}, {"state": "the surface after the step", "is": "a minimum", "lengths_Å": {"Ti126–O130": 1.88}, "stiff_vibrations_per_cm": [3343, 3792], "bonded_neighbours_Å": {"Ti126": "F127 1.77, F128 1.77, O119 1.81, O130 1.88, O118 2.16", "O130": "H132 0.97, Ti126 1.88"}, "bader_charges_e": {"Ti126": 2.4, "O130": -1.18}, "gap_eV": {"r²SCAN+rVV10": 3.1, "HSE06-D3(BJ)": 4.25}, "band_edges_from_the_vacuum_eV": {"r²SCAN+rVV10": {"highest_filled": -8.41, "lowest_empty": -5.3}, "HSE06-D3(BJ)": {"highest_filled": -9.23, "lowest_empty": -4.97}}, "dipole_e_Å": -0.28}, {"state": "the leaving gas", "is": "a molecule of HF", "lengths_Å": {"H131–F129": 0.92}, "stiff_vibrations_per_cm": [4092], "bonded_neighbours_Å": {"F129": "H131 0.92", "H131": "F129 0.92"}, "bader_charges_e": {"F129": -0.72, "H131": 0.72}, "homo_lumo_gap_eV": {"r²SCAN+rVV10": 9.74, "HSE06-D3(BJ)": 10.74}}]}, "structures": {"about": "Positions in Å of the reacting groups and the atoms that hold them, with the vacuum along +z. The slab is periodic in its plane, so two bonded atoms may be printed a cell apart. The minima and saddles are r²SCAN+rVV10's.", "the path's start": "Ti104 7.54 1.51 15.59; O118 6.55 2.85 16.58; O119 7.81 5.12 17.08; Ti126 7.51 3.68 18.11; F127 8.85 3.78 19.28; F128 6.06 4.19 18.99; F129 8.63 2.19 17.28; O130 6.91 1.78 19.19; H131 7.66 1.23 19.46; H132 6.40 1.97 19.99", "the saddle": "Ti104 7.57 1.46 15.60; O118 6.87 2.55 17.01; O119 7.70 5.08 17.02; Ti126 7.19 4.12 18.45; F127 7.66 5.24 19.74; F128 5.45 4.07 18.73; F129 9.12 1.19 17.71; O130 8.30 2.77 19.23; H131 8.74 1.82 18.45; H132 8.80 3.01 20.01", "the path's end": "Ti104 7.55 1.43 15.53; O118 7.01 2.44 17.06; O119 7.69 5.02 16.95; Ti126 7.34 4.08 18.45; F127 7.72 5.31 19.66; F128 5.63 3.84 18.83; F129 9.69 0.94 18.36; O130 8.61 2.91 19.20; H131 9.17 1.69 18.75; H132 9.07 3.26 19.97"}, "run_times": ["search for the lowest product with the learned potential PET-MAD and D3(BJ), 2 runs (131 to 132 atoms): 704 to 851 s each on 16 vCPUs (AMD EPYC).", "first guesses at the step's saddles with the learned potential PET-MAD and D3(BJ), 2 runs (131 to 132 atoms): 457 to 643 s each on 16 vCPUs (AMD EPYC).", "relaxations with a learned potential, and not DFT, 3 runs (129 to 132 atoms): 41 to 53 s each on one shared H100.", "checks of the proposed structures with the learned potential PET-MAD and D3(BJ), 3 runs (131 to 132 atoms): 84 to 643 s each on 8 vCPUs (AMD EPYC).", "r²SCAN+rVV10 relaxation in our DFT code, with the learned potential PET-MAD choosing the steps, 15 runs (126 to 132 atoms): 108 to 475 s each on 16 vCPUs (AMD EPYC, Intel Xeon).", "r²SCAN+rVV10 single point in our DFT code, with a search for lower electronic states, 18 runs (126 to 132 atoms): 269 to 834 s each on 16 vCPUs (AMD EPYC, Intel Xeon).", "r²SCAN+rVV10 relaxation of a molecule in our DFT code, with the learned potential PET-MAD choosing the steps, 3 runs (2 to 5 atoms): 19 to 21 s each on 8 vCPUs (AMD EPYC).", "r²SCAN+rVV10 single point of a molecule in our DFT code, with a search for lower electronic states, 3 runs (2 to 5 atoms): 15 to 20 s each on 8 vCPUs (AMD EPYC).", "search for the step's paths with the learned potential PET-MAD and D3(BJ) (132 atoms): 8,627 s on 16 vCPUs (AMD EPYC).", "searches for saddles and their ends with a learned potential, and not DFT, 3 runs (132 atoms): 47 to 443 s each on one shared H100.", "turning groups about their bonds, with no energies: 3 s on 4 vCPUs (AMD EPYC).", "r²SCAN+rVV10 search for saddles and their ends in our DFT code, with the learned potential PET-MAD choosing the steps (132 atoms): 3,850 s on 16 vCPUs (AMD EPYC).", "rev-vdW-DF2 single point in our DFT code, with a search for lower electronic states, 2 runs (129 to 130 atoms): 126 to 386 s each on 16 vCPUs (AMD EPYC, Intel Xeon).", "RPBE single point in our DFT code, with a search for lower electronic states, 2 runs (129 to 130 atoms): 139 to 160 s each on 16 vCPUs (AMD EPYC).", "HSE06-D3(BJ) single point in our DFT code, with a search for lower electronic states, 2 runs (129 to 130 atoms): 39 s each on one H100.", "ωB97M-V single point in our DFT code, with a search for lower electronic states, 2 runs (129 to 130 atoms): 126 to 128 s each on one H100.", "rev-vdW-DF2 single point of a molecule in our DFT code, with a search for lower electronic states, 2 runs (2 to 3 atoms): 21 to 26 s each on 8 vCPUs (AMD EPYC, Intel Xeon).", "RPBE single point of a molecule in our DFT code, with a search for lower electronic states, 2 runs (2 to 3 atoms): 11 to 17 s each on 8 vCPUs (AMD EPYC, Intel Xeon).", "HSE06-D3(BJ) single point of a molecule in our DFT code, with a search for lower electronic states, 2 runs (2 to 3 atoms): 20 to 32 s each on 8 vCPUs (AMD EPYC, Intel Xeon).", "ωB97M-V single point of a molecule in our DFT code, with a search for lower electronic states, 2 runs (2 to 3 atoms): 49 to 57 s each on 8 vCPUs (AMD EPYC, AMD EPYC 9755).", "rev-vdW-DF2 single points on 4 structures in our DFT code, with a search for lower electronic states (132 atoms): 668 s on 16 vCPUs (AMD EPYC).", "RPBE single points on 4 structures in our DFT code, with a search for lower electronic states (132 atoms): 773 s on 16 vCPUs (Intel Xeon).", "a run of our DFT code that needed more memory (130 atoms): 406 s on 16 vCPUs (AMD EPYC).", "HSE06-D3(BJ) single points on 4 structures in our DFT code, with a search for lower electronic states (132 atoms): 157 s on one H100.", "ωB97M-V single points on 4 structures in our DFT code, with a search for lower electronic states (132 atoms): 512 s on one H100.", "r²SCAN+rVV10 force constants by finite differences in our DFT code, 5 runs (129 to 132 atoms): 1,900 to 3,259 s each on 16 vCPUs (AMD EPYC, Intel Xeon).", "r²SCAN+rVV10 force constants by finite differences in our DFT code, 2 runs (2 to 3 atoms): 39 to 71 s each on 8 vCPUs (AMD EPYC, AMD EPYC 9755)."]}